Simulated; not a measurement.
{"material": "amorphous SiO₂/largely crystalline HfO₂ with an oxide layer of 50% Bi and 50% Ge", "family": "dipole layers between amorphous silica and largely crystalline hafnia", "design": {"dopant": "Ge", "codopant": "Bi", "share": 50}, "added_cations_1e14_per_cm2": {"Bi": 3.63, "Ge": 3.63}, "method": "Learned potentials made this structure. NEP89 quenched the two films, and PET-MAD relaxed them, and then, with every mass set to 25 u, melted the middle of the stack at 5000 K, held it at 3200 K for 4.5 ps, cooled it to 1400 K in 9 ps and then to 100 K, and relaxed it. r²SCAN at 500 eV (PAW, Γ point, dipole correction) then relaxed it for up to 12 steps, towards 0.12 eV/Å. Atoms tagged 0 stayed where the potentials put them, and those tagged 2 moved as one body. The undoped stacks' and crystalline oxides' values were calculated beforehand in the DFT code, with the same PAW files. A threshold shift is the vacuum step of a blank, which is the same stack with a layer of HfO₂, less this stack's.", "check_against_measurements": "This method missed its check: for six elements, differences between mean shifts were 0.32 V off, where 0.25 was allowed and predicting no change gives 0.44. That supports a large change's direction, and not its size. The other quantities are unchecked. No measured shift was compared for Bi. No measured shift was compared for Ge.", "limits": "There is no silicon channel, gate metal or fixed charge, and the layer was put at the interface by hand. The potentials have no explicit long-range electrostatics. PET-MAD's energies favour large dipoles more than r²SCAN's do, so it probably exaggerates differences between layers. The slab's free faces can set its gap. The melt's height is fixed by an assumed volume for each oxide, which the added thickness mostly repeats.", "note": "This is one small glass. Its step scatters from glass to glass by 0.6 to 1.2 V, depending on the layer, so only the mean of many is a prediction. A state's shares are as the DFT code divides it among the atoms, and another division would give other shares.", "zero_of_the_shifts": "The blank only adds HfO₂ to HfO₂, which should shift nothing, yet its vacuum step lies 0.26 ± 0.05 V from that of the stack with no layer, for an unknown cause. So the zero of these shifts is unsure by about that much, and those from the blank were mostly more negative than the measured ones.", "threshold_shift_of_all_cells_V": {"mean": -0.493, "standard_error": 0.067, "cells": 128, "mean_from_the_stack_with_no_layer": -0.228}, "r2SCAN": {"vacuum_step_hafnia_less_silica_eV": -0.82, "slab_gap_eV": 3.812, "highest_filled_state_shares": {"Si": 0.0, "O": 0.9, "Hf": 0.02, "Bi": 0.07, "Ge": 0.01}, "lowest_empty_state_shares": {"Si": 0.05, "O": 0.47, "Hf": 0.01, "Bi": 0.45, "Ge": 0.03}, "threshold_shift_V": -1.322, "largest_force_left_eV_per_angstrom": 0.084, "dopants": {"Bi": {"effective_coordination_number": 4.09, "oxygen_bond_angstrom": 2.222, "share_of_its_oxygens_on_Si": 0.47, "share_of_its_oxygens_on_Hf": 0.41}, "Ge": {"effective_coordination_number": 3.94, "oxygen_bond_angstrom": 1.754, "share_of_its_oxygens_on_Si": 0.47, "share_of_its_oxygens_on_Hf": 0.33}}, "Si_O_Si_bridges": 40, "oxygens_on_one_Si": 16, "O_O_bonds": 0}, "structure_from_the_learned_potentials": {"cell_angstrom": [10.5, 10.5, 29.0], "elements": "Si Si O O O Si O Si Si O O Si O O Si O O O O O O Si O O Si Si Si Si O O O Si O O O O Si O Si O O O O O Si O O O Si O O Si O Si O O Si O O O Si O Si O O O O O Si O Si O Hf O Hf O O O O O O O O O Hf Hf Hf Hf O O O O O O O Hf Hf Hf O O O O O Hf Hf O O O O Hf O Hf O O O Hf O Hf Hf O Hf O O Hf O O O O Hf Hf Hf O Hf O O O O O Hf O Hf O O O Bi Ge O O O O O O O O Bi Bi Ge Bi O O O Ge O O O Ge", "tags": "1101001110111000010010110100001001100010000000110111110001011111001110111111111111212121212221121122212222212222121221221212122121211121211112221111111111111111111111", "positions_angstrom": [[9.142, 5.013, 12.993], [5.708, 7.49, 9.35], [6.332, 1.3, 5.036], [4.68, 2.107, 12.094], [5.314, 8.679, 8.244], [4.929, 1.329, 5.89], [2.659, 0.626, 12.159], [8.299, 3.463, 10.437], [2.277, 8.118, 12.592], [9.841, 3.925, 6.764], [5.675, 4.219, 13.281], [8.14, 9.699, 12.985], [9.411, 2.271, 10.541], [1.359, 10.039, 5.283], [8.41, 9.022, 7.231], [3.289, 8.158, 5.463], [5.456, 6.79, 6.26], [8.714, 4.697, 11.438], [3.045, 9.826, 7.476], [9.927, 9.384, 6.802], [4.444, 6.59, 9.853], [8.284, 3.799, 7.225], [1.413, 3.006, 11.326], [10.298, 7.214, 15.872], [10.483, 0.13, 5.928], [6.469, 4.611, 14.672], [7.74, 1.018, 5.811], [6.879, 6.454, 6.954], [4.402, 2.863, 5.97], [0.426, 1.409, 6.798], [1.199, 0.72, 10.033], [3.821, 6.833, 6.242], [3.861, 0.31, 5.2], [4.327, 0.221, 14.082], [6.522, 1.893, 13.855], [8.003, 7.577, 6.626], [0.567, 2.962, 7.19], [3.082, 6.84, 7.721], [0.531, 2.248, 10.249], [7.867, 2.301, 6.797], [8.279, 9.181, 8.823], [9.19, 0.723, 5.057], [6.716, 6.516, 8.574], [3.444, 5.372, 5.616], [4.472, 10.071, 8.249], [1.948, 3.514, 6.615], [8.674, 0.664, 13.29], [3.879, 10.48, 9.749], [2.856, 9.693, 5.846], [7.992, 4.727, 14.115], [6.954, 2.888, 11.207], [3.383, 5.758, 8.901], [6.643, 8.042, 10.536], [6.778, 1.879, 15.491], [8.104, 3.951, 8.817], [0.556, 2.949, 8.808], [3.469, 4.04, 6.566], [1.15, 8.599, 13.668], [7.447, 10.14, 6.593], [9.308, 7.141, 10.138], [6.067, 2.792, 12.57], [2.199, 8.966, 11.129], [3.701, 1.347, 13.13], [3.054, 2.422, 14.161], [3.98, 4.497, 8.071], [5.157, 0.792, 7.424], [2.007, 5.446, 9.646], [8.647, 9.264, 11.514], [2.518, 0.036, 10.677], [7.414, 4.981, 6.529], [8.244, 8.351, 10.244], [9.003, 8.986, 14.239], [7.57, 6.712, 19.732], [5.826, 5.291, 20.117], [7.81, 1.457, 19.845], [2.564, 7.976, 20.233], [4.18, 2.79, 18.417], [8.359, 1.928, 15.775], [7.486, 5.268, 18.224], [2.437, 2.745, 20.306], [1.778, 5.763, 14.816], [7.332, 10.412, 18.742], [2.408, 9.612, 23.955], [5.921, 7.851, 20.33], [2.406, 2.927, 22.429], [9.6, 0.609, 15.108], [5.905, 8.176, 22.435], [5.969, 9.459, 17.551], [4.156, 6.773, 21.949], [0.536, 8.348, 18.508], [9.407, 9.608, 23.96], [7.655, 9.295, 22.142], [2.405, 1.551, 23.902], [9.223, 7.971, 20.278], [3.793, 8.144, 13.203], [4.158, 0.262, 23.527], [0.822, 6.772, 19.727], [9.238, 4.088, 18.282], [2.406, 6.802, 23.905], [0.656, 9.295, 22.139], [0.659, 6.774, 21.948], [0.69, 1.663, 15.033], [0.656, 4.045, 22.137], [5.906, 2.928, 22.43], [7.657, 0.261, 23.528], [2.404, 4.36, 23.956], [7.654, 6.775, 21.949], [9.653, 5.564, 19.552], [4.155, 1.524, 21.946], [7.656, 5.511, 23.528], [0.658, 1.523, 21.944], [9.406, 2.927, 22.429], [9.36, 2.795, 20.318], [5.907, 4.356, 23.958], [1.7, 6.723, 11.948], [4.156, 5.511, 23.53], [7.657, 1.523, 21.945], [2.502, 4.046, 18.463], [0.657, 5.511, 23.527], [9.407, 6.798, 23.902], [0.631, 1.654, 19.878], [4.156, 4.046, 22.141], [4.623, 10.33, 18.756], [9.406, 8.177, 22.433], [2.164, 0.355, 19.542], [4.159, 9.298, 22.138], [9.406, 1.547, 23.898], [6.172, 0.594, 16.268], [2.407, 8.178, 22.432], [4.026, 1.402, 19.818], [0.657, 0.262, 23.525], [9.682, 10.044, 16.769], [4.233, 6.694, 19.79], [9.504, 6.613, 13.049], [5.906, 9.605, 23.964], [2.359, 3.622, 16.466], [9.407, 4.358, 23.956], [4.316, 5.261, 18.009], [5.925, 3.988, 18.621], [7.638, 2.764, 18.346], [9.186, 9.22, 18.468], [5.907, 1.546, 23.897], [7.657, 4.046, 22.139], [5.903, 6.797, 23.904], [2.498, 9.447, 18.004], [10.207, 7.695, 14.219], [9.871, 4.57, 16.501], [9.638, 0.327, 19.663], [4.546, 7.824, 18.005], [7.525, 8.033, 18.093], [1.469, 5.847, 17.753], [6.243, 3.431, 15.855], [5.92, 2.416, 20.243], [0.626, 3.059, 18.462], [0.92, 7.275, 9.919], [1.922, 4.436, 12.864], [5.049, 9.163, 14.02], [4.111, 6.579, 16.198], [6.572, 9.277, 13.176], [10.444, 4.174, 13.396], [2.705, 0.718, 16.717], [2.219, 2.051, 15.748], [5.184, 8.596, 15.659], [5.909, 5.947, 15.334], [2.474, 5.462, 19.956], [0.672, 5.666, 16.156]]}, "structure_after_r2SCAN": {"cell_angstrom": [10.5, 10.5, 29.0], "elements": "Si Si O O O Si O Si Si O O Si O O Si O O O O O O Si O O Si Si Si Si O O O Si O O O O Si O Si O O O O O Si O O O Si O O Si O Si O O Si O O O Si O Si O O O O O Si O Si O Hf O Hf O O O O O O O O O Hf Hf Hf Hf O O O O O O O Hf Hf Hf O O O O O Hf Hf O O O O Hf O Hf O O O Hf O Hf Hf O Hf O O Hf O O O O Hf Hf Hf O Hf O O O O O Hf O Hf O O O Bi Ge O O O O O O O O Bi Bi Ge Bi O O O Ge O O O Ge", "tags": "1101001110111000010010110100001001100010000000110111110001011111001110111111111111212121212221121122212222212222121221221212122121211121211112221111111111111111111111", "positions_angstrom": [[9.304, 5.225, 12.841], [5.728, 7.495, 9.36], [6.332, 1.3, 5.036], [4.722, 2.335, 11.928], [5.314, 8.679, 8.244], [4.929, 1.329, 5.89], [2.746, 0.747, 12.077], [8.39, 3.538, 10.405], [2.273, 8.331, 12.501], [9.841, 3.925, 6.764], [5.756, 4.464, 13.126], [8.162, 9.921, 12.777], [9.446, 2.312, 10.557], [1.359, 10.039, 5.283], [8.41, 9.022, 7.231], [3.289, 8.158, 5.463], [5.456, 6.79, 6.26], [8.892, 4.793, 11.318], [3.045, 9.826, 7.476], [9.927, 9.384, 6.802], [4.461, 6.593, 9.851], [8.284, 3.799, 7.225], [1.462, 3.058, 11.309], [10.47, 7.415, 15.62], [10.483, 0.13, 5.928], [6.631, 4.866, 14.467], [7.74, 1.018, 5.811], [6.879, 6.454, 6.954], [4.402, 2.863, 5.97], [0.426, 1.409, 6.798], [1.216, 0.785, 9.991], [3.821, 6.833, 6.242], [3.861, 0.31, 5.2], [4.363, 0.535, 14.012], [6.598, 2.126, 13.689], [8.003, 7.577, 6.626], [0.567, 2.962, 7.19], [3.082, 6.84, 7.721], [0.559, 2.296, 10.262], [7.867, 2.301, 6.797], [8.279, 9.181, 8.823], [9.19, 0.723, 5.057], [6.716, 6.516, 8.574], [3.444, 5.372, 5.616], [4.472, 10.071, 8.249], [1.948, 3.514, 6.615], [8.776, 0.872, 12.977], [3.932, 10.575, 9.715], [2.856, 9.693, 5.846], [8.149, 4.848, 13.918], [7.0, 3.075, 11.107], [3.396, 5.763, 8.905], [6.694, 8.008, 10.541], [6.957, 2.158, 15.29], [8.104, 3.951, 8.817], [0.556, 2.949, 8.808], [3.469, 4.04, 6.566], [1.081, 8.904, 13.452], [7.447, 10.14, 6.593], [9.366, 7.146, 10.031], [6.1, 3.018, 12.435], [2.236, 9.093, 11.005], [3.746, 1.602, 12.98], [3.156, 2.762, 13.936], [3.98, 4.497, 8.071], [5.157, 0.792, 7.424], [2.017, 5.494, 9.668], [8.747, 9.298, 11.41], [2.558, 0.152, 10.608], [7.414, 4.981, 6.529], [8.287, 8.331, 10.214], [8.9, 9.2, 14.094], [7.91, 7.039, 19.332], [6.17, 5.648, 19.704], [8.143, 1.806, 19.451], [2.903, 8.351, 19.813], [4.496, 3.145, 18.004], [8.551, 2.223, 15.454], [7.827, 5.593, 17.833], [2.778, 3.122, 19.901], [2.096, 6.159, 14.457], [7.639, 10.69, 18.464], [2.752, 10.0, 23.546], [6.267, 8.229, 19.912], [2.75, 3.315, 22.02], [9.766, 0.914, 14.75], [6.249, 8.564, 22.026], [6.273, 9.714, 17.296], [4.5, 7.161, 21.54], [0.874, 8.757, 18.136], [9.751, 9.996, 23.55], [7.999, 9.683, 21.733], [2.749, 1.939, 23.493], [9.569, 8.333, 19.876], [3.796, 8.444, 13.101], [4.502, 0.65, 23.118], [1.139, 7.148, 19.329], [9.565, 4.421, 17.933], [2.75, 7.19, 23.495], [1.0, 9.683, 21.73], [1.003, 7.162, 21.539], [0.822, 2.022, 14.699], [1.0, 4.433, 21.727], [6.25, 3.316, 22.02], [8.001, 0.649, 23.119], [2.748, 4.748, 23.547], [7.998, 7.163, 21.54], [9.977, 5.935, 19.168], [4.499, 1.912, 21.536], [8.0, 5.899, 23.119], [1.002, 1.911, 21.534], [9.75, 3.315, 22.02], [9.694, 3.158, 19.915], [6.251, 4.744, 23.549], [1.723, 6.926, 11.85], [4.5, 5.899, 23.121], [8.001, 1.911, 21.536], [2.828, 4.419, 18.12], [1.001, 5.899, 23.118], [9.75, 7.186, 23.493], [0.982, 2.001, 19.476], [4.5, 4.434, 21.732], [4.924, 10.671, 18.421], [9.75, 8.565, 22.024], [2.513, 0.668, 19.305], [4.503, 9.686, 21.729], [9.75, 1.935, 23.489], [6.395, 0.872, 16.062], [2.751, 8.566, 22.023], [4.359, 1.776, 19.425], [1.001, 0.65, 23.116], [9.943, 10.333, 16.362], [4.572, 7.03, 19.418], [9.488, 6.855, 12.866], [6.25, 9.993, 23.554], [2.519, 4.104, 16.101], [9.751, 4.746, 23.547], [4.613, 5.606, 17.651], [6.255, 4.319, 18.2], [7.972, 3.082, 17.947], [9.495, 9.565, 18.098], [6.251, 1.934, 23.487], [8.001, 4.434, 21.73], [6.247, 7.185, 23.495], [2.801, 9.814, 17.707], [10.159, 7.967, 14.031], [10.218, 4.815, 16.146], [9.977, 0.72, 19.2], [4.857, 8.136, 17.676], [7.872, 8.332, 17.697], [1.786, 6.24, 17.397], [6.419, 3.713, 15.684], [6.251, 2.791, 19.83], [0.962, 3.433, 18.104], [0.959, 7.378, 9.825], [2.122, 4.692, 12.596], [5.11, 9.5, 13.794], [4.338, 6.925, 15.874], [6.548, 9.67, 12.827], [10.682, 4.544, 13.277], [2.696, 1.284, 16.662], [2.275, 2.483, 15.511], [5.435, 8.904, 15.383], [6.152, 6.248, 15.082], [2.786, 5.828, 19.602], [1.004, 5.93, 15.8]]}, "run_times": ["melt and quench of 2 cells with the learned potential PET-MAD, 64 runs (166 atoms): 2,166 to 7,622 s each on 4 vCPUs (AMD EPYC, Intel Xeon).", "r²SCAN relaxation, 128 runs (166 atoms): 136 to 1,329 s each on 16 vCPUs (AMD EPYC, Intel Xeon).", "HSE06 single point, 4 runs (166 atoms): 404 to 640 s each on 16 vCPUs (AMD EPYC, Intel Xeon)."]}